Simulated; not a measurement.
{"formula": "BaCa5Mg4", "space_group": "P4/mmm", "property": "Bader charges", "method": {"name": "r²SCAN, with Bader's analysis of the density", "program": "our DFT code", "known_error": "In our tests on over 100 crystals, our DFT code's and VASP's mean charges of an element differed by 0.01 e in the median, and by about 0.3 e at most, in perchlorates, where our DFT code's match a calculation with all the electrons."}, "notes": ["Sites are numbered by element in the order of the structure's list, and are given only where an element's atoms differ by 0.05 e or more.", "A Bader charge is not an oxidation state: in a salt it's usually smaller, and in an alloy it also counts how the atoms share the space.", "Our own script averages the atoms' charges, and gives any maximum of the density on a bond between two like atoms of a non-metal or metalloid to those atoms.", "Electrons between the atoms, as in an electride, count as an atom's unless the density has a maximum there."], "values": {"mean_charges_e": {"Ba": 0.49, "Ca": 0.98, "Mg": -1.35}, "charges_of_unlike_sites_e": {"Ca1": 1.2, "Ca2": 0.65, "Ca3": 1.21, "Mg1": -1.49, "Mg2": -1.21}, "mean_basin_volumes_Å3": {"Ba": 46.3, "Ca": 23.9, "Mg": 47.7}}, "structure": {"cell": {"a": 3.994, "c": 22.369}, "sites": [["Ba", "1a", 0, 0, 0], ["Ca", "1d", 0.5, 0.5, 0.5], ["Ca", "2h", 0.5, 0.5, 0.1469], ["Ca", "2h", 0.5, 0.5, 0.3239], ["Mg", "2g", 0, 0, 0.2363], ["Mg", "2g", 0, 0, 0.413]], "relaxed_in": "r²SCAN", "starting_structure": "a calculated one from the Alexandria database"}, "ground_state": {"method": "r²SCAN", "program": "our DFT code", "energy_above_hull_meV_per_atom": 28, "magnetic_order": "none"}, "run_times": {"this_property": ["Our DFT code, r²SCAN single point with Bader charges (10 atoms, 288 k-points): 21 s on 4 vCPUs (AMD EPYC)."]}}